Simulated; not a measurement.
{"formula": "Ba4B11O20F", "space_group": "Cmc2_1", "property": "large polarons", "method": {"name": "r²SCAN, by Fröhlich's model and Feynman's solution of it, from the band masses, the Born charges and the vibrations at Γ", "program": "dft", "known_error": "In our tests on six simple semiconductors and halides, the electrons' coupling lay within 20% of the value that follows from measurements in five (listed by Devreese, arXiv:cond-mat/0004497) and was half of it in CuCl (whose measured phonon we took from memory), and holes, edges of d or f bands and compounds of Pb, Bi or Po weren't tested."}, "notes": ["Masses are in electron masses, at the polar phonons' energy from each band edge, and α is the Fröhlich coupling. The model leaves out short-range forces, which can trap a carrier whatever its α.", "Here k is in the reciprocal vectors of the cell that is given.", "The remaining notes are on the crystal's structure and ground state.", "The gap in r²SCAN is typically 20 to 30% too narrow, by our tests."], "caution": "Some of these results are doubtful; see the notes after them.", "values": {"electron_frohlich_coupling": null, "electron_polaron_binding_meV": null, "electron_polaron_mass_m_e": null, "hole_frohlich_coupling": null, "hole_polaron_binding_meV": null, "hole_polaron_mass_m_e": null, "mean_longitudinal_polar_phonon_meV": null}, "structure": {"cell": {"a": 18.841, "b": 10.727, "c": 8.648}, "sites": [["Ba", "4a", 0, 0.0845, 0], ["Ba", "4a", 0, 0.3283, 0.3689], ["Ba", "8b", 0.1728, 0.2519, 0.7037], ["B", "4a", 0, 0.3279, 0.7795], ["B", "8b", 0.0652, 0.4167, 0.0112], ["B", "8b", 0.148, 0.2536, 0.1033], ["B", "8b", 0.1627, 0.0993, 0.3143], ["B", "8b", 0.1798, 0.032, 0.0493], ["B", "8b", 0.19, 0.4671, 0.0295], ["O", "4a", 0, 0.2421, 0.6663], ["O", "4a", 0, 0.4761, 0.0544], ["O", "8b", 0.063, 0.369, 0.8481], ["O", "8b", 0.08, 0.3129, 0.1144], ["O", "8b", 0.1224, 0.4878, 0.5188], ["O", "8b", 0.1425, 0.1435, 0.0029], ["O", "8b", 0.1535, 0.0794, 0.4688], ["O", "8b", 0.1652, 0.0014, 0.214], ["O", "8b", 0.1713, 0.2185, 0.262], ["O", "8b", 0.203, 0.3409, 0.0395], ["O", "8b", 0.2434, 0.4471, 0.5291], ["F", "4a", 0, 0.0888, 0.2957]], "relaxed_in": "r²SCAN", "starting_structure": "a measured one from the Crystallography Open Database"}, "ground_state": {"method": "r²SCAN", "program": "dft", "energy_above_hull_meV_per_atom": 0, "magnetic_order": "none"}, "notes_on_the_results": {"notes": ["A vibration at Γ is imaginary, at 48i cm⁻¹, so the crystal would distort. That vibration's kinetic energy is 77% O and 14% Ba.", "ε∞ is 2.68. What follows is for the undistorted crystal, and leaves out any vibration that stays imaginary with the long wave's own field. By the others, 1/ε∞ − 1/ε₀, as a mean over directions, is 0.300. The longitudinal polar modes that screen most lie between 6 and 173 meV. One mean stands for them only roughly. Of all this, only ε∞ counts as a value.", "Electrons, at Γ: the conductivity mass is 0.68, and α uses ⟨√m⟩² = 0.68. Summed over the polar modes, α is 5.94, and with a mean phonon of 33 meV the length √(ħ/2mω) is 13.0 Å. The polaron is bound by 221 meV, and its mass is 4.5. The polaron's binding and mass are unsure, since so strongly coupled a carrier may well trap itself and hop, which a large polaron's model doesn't describe. None of these numbers for the electrons counts as a value, since the crystal would distort.", "Holes, at a point near k = (0.08, 0.06, 0.28): the conductivity mass is 14, and α uses ⟨√m⟩² = 33. Summed over the polar modes, α is 42.01, and with a mean phonon of 33 meV the length √(ħ/2mω) is 1.9 Å. The polaron is bound by 6240 meV, and its mass is 1700000. With the band's anisotropy, the coupling is taken to add to the polaron's mass as α = 49.72 would in a round band. By direction and band, the masses run from about 11 to 92 or more, so one mass stands for them only roughly. The polaron's binding and mass are unsure, since so strongly coupled a carrier may well trap itself and hop, which a large polaron's model doesn't describe. None of these numbers for the holes counts as a value, since the crystal would distort."]}, "run_times": {"this_property": ["r²SCAN DFPT Γ-point phonons, permittivity and Born charges with their ground state (72 atoms, 16 k-points, further k-points of its own for the field's response): 13 min on 16 vCPUs (Intel Xeon).", "r²SCAN single point with band energies, 4 runs (72 atoms, 16 k-points): from 27 s (bands at 1 k-point) to 6.4 min (bands at 196 k-points) on 16 vCPUs (Intel Xeon), summing to 14 min.", "Together these used 7.0 vCPU-hours."]}}